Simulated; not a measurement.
{"formula": "MnRh2O4", "space_group": "Fd-3m", "property": "quasiparticle band gap", "method": {"name": "G₀W₀ from r²SCAN, without phonons or spin–orbit coupling, but for the values that name the coupling", "program": "VASP 6.6.1", "known_error": "In our tests on 16 magnetic insulators of 3d metals, G₀W₀ from r²SCAN missed the measured gap, mostly an optical one, by 0.35 eV on average and by 1.1 at worst, and was usually too narrow."}, "notes": ["The d orbitals of Mn are filled as in the ground state, but neither r²SCAN nor G₀W₀ has a U.", "VASP gives the quasiparticle levels, in the ground state's magnetic order, and our own scripts extrapolate them in k-points and basis and interpolate them between k-points.", "The remaining notes are on the crystal's structure and ground state.", "r²SCAN+U can choose the wrong magnetic order, or give one to a crystal that really has none."], "caution": "Some of these results are doubtful; see the notes after them.", "structure": {"origin_choice": 2, "cell": {"a": 8.634}, "sites": [["Mn", "8a", 0.125, 0.125, 0.125], ["Rh", "16d", 0.5, 0.5, 0.5], ["O", "32e", 0.2627, 0.2627, 0.2627]], "relaxed_in": "r²SCAN+U (U = 1.7 eV on Mn)", "starting_structure": "a calculated one from the Materials Project"}, "values": {"band_gap_eV": 2.24, "gap_type": "direct, or nearly so", "valence_top_at": "X", "conduction_bottom_at": "X", "least_direct_gap_eV": 2.24, "numerical_error_eV": 0.08, "band_gap_with_spin_orbit_eV": 2.22, "band_gap_in_r²SCAN_eV": 1.2, "quasiparticle_weight_at_valence_top": 0.71, "quasiparticle_weight_at_conduction_bottom": 0.75}, "ground_state": {"method": "r²SCAN+U", "program": "our DFT code", "energy_above_hull_meV_per_atom": 0, "band_gap_eV": 1.31, "magnetic_order": "antiferromagnetic"}, "notes_on_the_results": {"notes": ["Other k-points, in another valley or along a flat band, lie so near an edge in energy that whether the gap is direct is too close to tell.", "By their charge within the atoms' spheres, the states at the top are 55% Rh d and 26% O p, and those at the bottom 52% Rh d. In these runs r²SCAN's own gap is 1.20 eV. The electrons' permittivity ε∞, in the RPA on r²SCAN's orbitals, is 7.4 on the finest mesh. The quasiparticles' weights Z are 0.71 at the top and 0.75 at the bottom.", "Convergence: meshes of 4, 32 and 64 k-points, with the screening and the empty bands cut off at 100 eV, put the two edge states 1.97 eV apart. Extrapolating the mesh changes that by 0.00 eV, and extrapolating the basis by +0.27 eV. These steps are numerical, and only their sum is G₀W₀'s gap. The basis's effect was found on a coarse mesh, with cutoffs of up to 350 eV, and carried to these states by a fit on their orbitals. The gap's numerical error is about ±0.08 eV, mostly from the basis.", "With spin–orbit coupling and the spins along c, the gap is 2.22 eV. The shifts are those of like states in self-consistent r²SCAN+U, at the edges' k-points and others near them in energy. That run has a U of 4 eV, starts from the collinear filling of the d orbitals, and tries no other."]}, "run_times": {"this_property": ["Our DFT code, r²SCAN+U single point with band energies (14 atoms, 6×6×6 k-mesh, bands at 4 k-points, spin-polarised): 17 s on 4 vCPUs (AMD EPYC)."]}}